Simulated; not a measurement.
{"formula": "MgGe4V2O12", "space_group": "P1", "property": "Bader charges", "method": {"name": "r²SCAN+U (U = 1 eV on V), with Bader's analysis of the density", "program": "our DFT code", "known_error": "In our tests on over 100 crystals, our DFT code's and VASP's mean charges of an element differed by 0.01 e in the median, and by about 0.3 e at most, in perchlorates, where our DFT code's match a calculation with all the electrons."}, "notes": ["Sites are numbered by element in the order of the structure's list, and are given only where an element's atoms differ by 0.05 e or more.", "A Bader charge is not an oxidation state: in a salt it's usually smaller, and in an alloy it also counts how the atoms share the space.", "Our own script averages the atoms' charges, and gives any maximum of the density on a bond between two like atoms of a non-metal or metalloid to those atoms.", "The remaining notes are on the crystal's structure and ground state.", "In our tests on oxides, the gap in r²SCAN with a U missed measured ones by 0.5 eV on average, and was about as often too wide as too narrow.", "r²SCAN+U can choose the wrong magnetic order, or give one to a crystal that really has none.", "With a U, an order of the d orbitals can distort a crystal far more than it really does."], "values": {"mean_charges_e": {"Mg": 1.77, "Ge": 2.5, "V": 2.0, "O": -1.31}, "charges_of_unlike_sites_e": {"O1": -1.27, "O2": -1.37, "O3": -1.36, "O4": -1.27, "O5": -1.27, "O6": -1.34, "O7": -1.34, "O8": -1.25, "O9": -1.27, "O10": -1.36, "O11": -1.38, "O12": -1.3}, "mean_basin_volumes_Å3": {"Mg": 5.1, "Ge": 7.7, "V": 8.2, "O": 14.7}}, "structure": {"cell": {"a": 5.447, "b": 6.728, "c": 6.856, "alpha": 79.92, "beta": 73.41, "gamma": 72.31}, "sites": [["Mg", "1a", 0, 0, 0], ["Ge", "1a", 0.015, 0.5361, 0.8825], ["Ge", "1a", 0.5063, 0.3515, 0.0747], ["Ge", "1a", 0.5114, 0.9056, 0.6636], ["Ge", "1a", 0.9801, 0.1095, 0.4798], ["V", "1a", 0.4961, 0.8162, 0.187], ["V", "1a", 0.9892, 0.6307, 0.3668], ["O", "1a", 0.0114, 0.3475, 0.3502], ["O", "1a", 0.0859, 0.9258, 0.2951], ["O", "1a", 0.1583, 0.0299, 0.6712], ["O", "1a", 0.3501, 0.4173, 0.8725], ["O", "1a", 0.3938, 0.544, 0.2454], ["O", "1a", 0.4079, 0.8481, 0.9273], ["O", "1a", 0.583, 0.084, 0.1442], ["O", "1a", 0.6043, 0.7594, 0.451], ["O", "1a", 0.6507, 0.1177, 0.6049], ["O", "1a", 0.8545, 0.332, 0.9607], ["O", "1a", 0.9045, 0.7121, 0.0718], ["O", "1a", 0.9379, 0.6733, 0.6617]], "relaxed_in": "r²SCAN+U (U = 1 eV on V)", "starting_structure": "a calculated one from the Materials Project"}, "ground_state": {"method": "r²SCAN+U", "program": "our DFT code", "energy_above_hull_meV_per_atom": 43, "magnetic_order": "antiferromagnetic"}, "notes_on_the_results": {"notes": ["The remaining notes are on the crystal's structure and ground state.", "The crystal's relaxation began in space group C2 with 19 atoms in the primitive cell, and didn't keep that symmetry."]}, "run_times": {"this_property": ["Our DFT code, r²SCAN+U single point with Bader charges (38 atoms, 100 k-points, spin-polarised): 4.0 min on 16 vCPUs (AMD EPYC)."]}}